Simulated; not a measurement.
{"formula": "Ba2Ag4Ga3Sn", "space_group": "P-4m2", "property": "relaxed structure and formation energy", "method": {"name": "r²SCAN", "program": "dft", "known_error": "On alloys and other crystals with few anions or none in our tests, it missed measured formation enthalpies by 0.05 eV per atom and volumes by 1.5% on average. Its competing phases and elements may have used any of our builds. Put on one zero, their energies agreed within 0.13 meV per atom in nine of ten, but about one magnetic run in fifty ended in another state."}, "notes": ["A learned potential took the relaxation's first steps, and DFT finished it. No distortion of lower symmetry was looked for, except any that an order of spins or orbitals brings, so the crystal may be unstable against one.", "The values with spin–orbit coupling rest on a further run, with no atom moved. All the others leave it out.", "The hull is built from a list of measured and predicted phases of these elements, in the same method. Most of those were relaxed by a learned potential and then loosely by DFT, which in a few left the potential's cell as it was.", "In our tests the cohesive energies of 22 transition metals missed by 0.4 eV per atom on average, and a compound carries its elements' errors in proportion.", "The states at the Fermi level are averaged over about 0.1 eV.", "A label such as Ag1 counts that element's sites, in the structure's order.", "The formation energy is relative to bcc Ba, fcc Ag, α-Ga and grey Sn.", "Our list of phases has no other structure of this formula, so none was compared.", "r²SCAN puts grey tin, the reference for Sn, about 0.1 eV per atom too far below white tin, the metal (against the real difference in Mehl et al., arXiv:2010.07168). So a metal's formation energy can be about 0.1 eV too high for each Sn atom, as our fit to measured intermetallics also finds, with a wide scatter. That changes its energy above the hull only where elemental Sn is a competing phase."], "values": {"formation_energy_eV_per_atom": -0.32, "energy_above_hull_meV_per_atom": 72, "cohesive_energy_eV_per_atom": 3.05, "band_gap_eV": 0.0, "states_at_fermi_level_per_eV_per_atom": 0.58, "unenhanced_sommerfeld_coefficient_mJ_per_K2_per_mol_of_atoms": 1.37, "density_g_per_cm3": 7.07, "volume_Å3_per_atom": 24.29, "magnetic_order": "none", "formation_energy_with_spin_orbit_eV_per_atom": -0.321, "band_gap_with_spin_orbit_eV": 0.0, "states_at_fermi_level_with_spin_orbit_per_eV_per_atom": 0.58, "dimensions_of_bonding": 3, "is_polar": false, "nearest_neighbours_Å": {"Ag–Ga": 2.66, "Ag–Sn": 2.82, "Ba–Ag": 3.56}, "neighbours": {"Ba": "8 Ag (4 at 3.56 and 4 at 3.57 Å), 6 Ga at 3.64 Å and 2 Sn at 3.64 Å", "Ag1 and Ag2": "4 Ga at 2.66 Å, 4 Ag at 3.33 Å and 4 Ba at 3.57 Å", "Ag3": "3 Ga (1 at 2.69 and 2 at 2.82 Å), 2 Sn at 2.82 Å and 4 Ba at 3.56 Å", "Ga1": "4 Ag at 2.82 Å, 4 Sn at 3.33 Å and 4 Ba at 3.64 Å [distorted cuboctahedron]", "Ga2": "5 Ag (4 at 2.66 and 1 at 2.69 Å) and 4 Ba at 3.64 Å", "Sn": "4 Ag at 2.82 Å, 4 Ga at 3.33 Å and 4 Ba at 3.64 Å [distorted cuboctahedron]"}, "lowest_mixture_of_other_formulas": [{"formula": "BaGa4", "space_group": "I4/mmm", "share_of_atoms": 0.333, "formation_energy_eV_per_atom": -0.509, "structure_is_from": "the Materials Project"}, {"formula": "BaAg13", "space_group": "Fm-3c", "share_of_atoms": 0.311, "formation_energy_eV_per_atom": -0.075, "structure_is_by_analogy": true}, {"formula": "BaAgSn", "space_group": "Imm2", "share_of_atoms": 0.3, "formation_energy_eV_per_atom": -0.583, "structure_is_from": "OQMD"}, {"formula": "BaAgGa3", "space_group": "Cmcm", "share_of_atoms": 0.056, "formation_energy_eV_per_atom": -0.433, "structure_is_by_analogy": true}], "energy_above_that_mixture_meV_per_atom": 72}, "structure": {"cell": {"a": 4.715, "c": 10.927}, "sites": [["Ba", "2g", 0, 0.5, 0.2459], ["Ag", "1a", 0, 0, 0], ["Ag", "1b", 0.5, 0.5, 0], ["Ag", "2g", 0, 0.5, 0.6412], ["Ga", "1c", 0.5, 0.5, 0.5], ["Ga", "2g", 0, 0.5, 0.8873], ["Sn", "1d", 0, 0, 0.5]], "relaxed_in": "r²SCAN", "before_relaxation": {"source": "a calculated one from the Alexandria database", "space_group": "P-4m2", "cell": {"a": 4.725, "c": 11.177}, "sites": [["Ba", "2g", 0, 0.5, 0.2455], ["Ag", "1a", 0, 0, 0], ["Ag", "1b", 0.5, 0.5, 0], ["Ag", "2g", 0, 0.5, 0.6408], ["Ga", "1c", 0.5, 0.5, 0.5], ["Ga", "2g", 0, 0.5, 0.8836], ["Sn", "1d", 0, 0, 0.5]]}}, "notes_on_the_results": {"notes": ["No lower state came from starting with parallel or opposed spins."]}, "run_times": {"relaxation_and_ground_state": ["The learned potential PET-MAD, first guess at the structure, which DFT may not use (10 atoms): 11 s on 4 vCPUs (AMD EPYC).", "r²SCAN single point, 10 runs: from 13 s (10 atoms, 128 k-points, light settings) to 72 s (20 atoms, 64 k-points, spin-polarised, light settings) on 4 vCPUs (AMD EPYC), summing to 5.3 min.", "r²SCAN single point (20 atoms, 64 k-points, spin-polarised, light settings): 25 s on 16 vCPUs (AMD EPYC).", "r²SCAN relaxation (10 atoms, 192 k-points, 5 steps): 13 s on 16 vCPUs (AMD EPYC).", "r²SCAN single point with band energies (10 atoms, 196 k-points, bands at 93 k-points): 17 s on 16 vCPUs (AMD EPYC).", "r²SCAN single point with density of states (10 atoms, 72 k-points, 576-point k-mesh for the density of states): 36 s on 4 vCPUs (AMD EPYC).", "r²SCAN+SOC single point with density of states (10 atoms, 72 k-points, 576-point k-mesh for the density of states): 35 s on 16 vCPUs (AMD EPYC).", "Together these used 48 vCPU-minutes."]}}